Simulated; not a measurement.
{"material": "amorphous Hf₅₆Sc₃₃Si₁₁ oxynitride with 50% N", "nominal_atomic_percent": {"Hf": 22.69, "N": 29.74, "O": 29.74, "Sc": 13.37, "Si": 4.46}, "how_its_cells_were_made": "The learned potential PET-MAD-S 1.6 cooled 6 melts of about 100 atoms (starting temperature 4400 to 4500 K) at 96 to 290 K/ps, with its pressure corrected to DFT's, to 45% of their starting temperature, and then to 300 K in a few ps. VASP, in r²SCAN+rVV10 without spin, then relaxed each glass's atoms and volume at 0 K. Springs kept the hot anions from pairing. So fast a quench leaves more disorder than a real glass has, and the composition may really crystallise or unmix.", "cell": "Number 2 of 6. One cell's values scatter about the glass's.", "atoms_in_the_cell": {"Hf": 22, "N": 29, "O": 30, "Sc": 13, "Si": 5}, "structure": {"method": "A learned potential's quench, last relaxed in r²SCAN+rVV10 by our DFT code.", "cubic_cell_side_angstrom": 10.817, "positions_angstrom": {"Hf": [[6.72, 5.27, 2.56], [5.13, 9.18, 2.81], [5.8, 3.38, 4.9], [10.63, 8.42, 5.89], [5.26, 6.67, 5.06], [9.26, 4.59, 0.51], [4.25, 9.02, 6.64], [0.19, 0.13, 3.92], [8.35, 8.31, 3.41], [4.96, 1.19, 7.16], [3.37, 4.92, 2.6], [5.92, 3.97, 10.51], [3.24, 2.24, 9.96], [7.72, 7.93, 0.08], [8.39, 5.45, 5.3], [4.71, 7.08, 0.22], [9.32, 3.0, 3.49], [7.51, 3.08, 7.81], [0.36, 5.55, 3.55], [6.96, 8.88, 8.09], [5.65, 5.89, 7.97], [2.12, 5.57, 6.18]], "N": [[6.93, 0.68, 1.14], [3.05, 1.5, 8.04], [4.49, 4.71, 9.26], [4.13, 8.26, 4.41], [10.18, 4.26, 4.88], [5.43, 2.22, 3.31], [6.71, 4.7, 6.49], [1.28, 9.69, 5.22], [4.34, 0.14, 2.36], [3.96, 6.14, 6.7], [0.71, 9.55, 2.4], [9.56, 1.45, 4.89], [6.02, 7.76, 6.73], [3.4, 8.49, 1.42], [4.05, 2.73, 5.83], [4.99, 5.03, 3.86], [0.7, 8.18, 0.1], [7.64, 4.01, 3.89], [1.86, 6.48, 2.28], [0.04, 9.29, 7.75], [1.79, 3.57, 10.15], [9.42, 9.51, 4.63], [5.1, 5.29, 1.14], [7.49, 4.8, 9.16], [7.13, 6.73, 4.05], [5.45, 10.21, 8.08], [10.47, 4.25, 2.09], [1.62, 3.84, 7.25], [6.04, 7.41, 9.57]], "O": [[1.19, 7.04, 5.08], [2.75, 9.19, 7.91], [10.04, 2.74, 10.74], [6.86, 9.68, 3.84], [8.72, 7.31, 9.28], [2.12, 4.74, 4.28], [10.13, 5.14, 9.5], [4.18, 10.78, 5.67], [8.22, 6.25, 1.24], [9.07, 8.78, 1.51], [10.17, 10.51, 10.78], [0.07, 1.27, 7.99], [8.24, 10.14, 7.14], [7.55, 3.7, 1.09], [9.15, 6.22, 7.07], [1.35, 6.48, 7.86], [7.74, 9.71, 9.87], [2.12, 1.0, 0.14], [2.75, 3.26, 1.95], [6.77, 1.81, 6.25], [5.76, 2.3, 8.82], [2.74, 6.76, 10.39], [1.65, 1.61, 5.72], [9.39, 3.4, 7.53], [6.17, 8.03, 1.46], [4.96, 2.17, 0.43], [9.69, 6.87, 4.18], [8.16, 1.47, 9.3], [1.81, 1.07, 3.02], [10.07, 1.44, 2.24]], "Sc": [[8.01, 0.09, 5.28], [2.49, 5.15, 9.08], [8.89, 1.16, 0.63], [0.11, 3.12, 8.98], [6.46, 0.58, 9.93], [1.28, 8.14, 8.87], [3.56, 1.37, 4.08], [9.57, 10.67, 8.66], [10.66, 2.66, 6.16], [2.48, 10.52, 1.55], [2.11, 8.3, 3.74], [1.53, 10.74, 7.15], [0.99, 2.58, 1.3]], "Si": [[2.61, 2.57, 6.73], [5.54, 1.33, 1.88], [8.88, 5.81, 8.64], [10.6, 9.28, 1.0], [2.02, 7.5, 0.93]]}}, "density": {"method": "The volume that VASP's r²SCAN+rVV10 gave after the learned potential's quench.", "known_error": "It was 4% from the measured density (root mean square) in 45 oxide glasses and dense films.", "g_per_cm3": 7.27}, "thermal_conductivity": {"method": "Calculated by the harmonic theory of Allen and Feldman, in r²SCAN+rVV10 without spin, by our plane-wave PAW DFT code. That relaxed the cell's atoms again at its volume, to 0.003 eV/Å, and found its force constants by perturbation theory, at 500 eV and Γ. They were interpolated to 4×4×4 wavevectors, with the long-ranged forces of the Born charges. A mode's diffusivity sums its couplings to the others by the heat flux, and we gave that sum's delta function a Gaussian's standard deviation of 1.2 meV, which is four spacings of the lower half of the modes. The modes have Bose–Einstein statistics, and the structure is frozen at every temperature. Anharmonicity, the long free paths of sound waves, any electrons' heat and a film's interfaces are left out.", "known_error": "It usually reads low, and it failed its check on films. For about 55 bulk oxide glasses at room temperature, it gave a median 0.8 of the measured value, and 0.65 to 1.1 for eight in ten. About a quarter of those were measured as diffusivities, which we multiplied by our own heat capacities. For 19 oxide and nitride films the median was 0.8 too, but that range was 0.5 to 1.6, and it predicted the changes between one laboratory's films no better than assuming none. In–Zn and In–Ga–Zn oxides read 0.45 to 0.75, and no oxide of Hf or Zr could be checked. Other temperatures are nearly unchecked, and the cold values can be much lower still, as Si₃N₄'s was at 100 K.", "cautions": ["Some of these results are doubtful; see the notes after them."], "at_300_k_w_per_m_k": 0.765, "along_x_y_and_z_at_300_k_w_per_m_k": [0.777, 0.729, 0.789], "by_temperature_w_per_m_k": {"100 K": 0.361, "150 K": 0.507, "200 K": 0.62, "250 K": 0.704, "300 K": 0.765, "400 K": 0.843, "500 K": 0.887, "600 K": 0.914}, "notes_on_the_results": {"cautions": ["In this cell, the Bragg reflections are near or over our limit for a glass, so there may be some crystalline order."]}}, "dielectric_response": {"method": "Perturbation theory in r²SCAN+rVV10 by our DFT code, on a shifted 2×2×2 mesh, with the ions' part from the harmonic modes at Γ. One soft mode can dominate that part in a cell.", "known_error": "These weren't themselves checked against measurements. In 356 oxide cells both constants were a median 2% above those of a method in VASP, whose static constant erred by about 25% against measured oxides. That one was 1.6 to 1.8 times too high for five of nine films with much La or Zr, and only 0.4 to 0.6 of the four highest measured constants, those of Nb₂O₅, SrTa₂O₆, LaLuO₃ and a bismuth borate.", "electronic_dielectric_constant": 5.4, "static_dielectric_constant": 22.2, "mean_born_charges_e": {"Hf": 4.65, "N": -3.13, "O": -2.58, "Sc": 3.71, "Si": 3.5}}, "notes_on_the_results": {"remarks": ["1 of the 6 melts showed Bragg peaks at first, and ended amorphous only when cooled again, faster."]}, "run_times": ["r²SCAN+rVV10 relaxation, perturbation theory with a field and Allen–Feldman sums in our DFT code (99 atoms): 800 s on 16 vCPUs (AMD EPYC)."]}